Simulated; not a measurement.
{"formula": "Pb4Zr3TiO12", "space_group": "Pm", "property": "band gap", "method": {"name": "HSE06, without phonons or spin–orbit coupling, but for the values that name the coupling", "program": "dft", "known_error": "In our tests on 25 oxides of early transition metals to which it gave 2 to 4 eV, HSE06 missed the measured gap, mostly an edge of absorption, by 0.4 eV on average, and was usually too wide."}, "notes": ["Whether the gap is direct is left open, since the calculated cell is nearly 4 copies of a smaller one, whose bands it folds together.", "The change that spin–orbit coupling makes to the gap is from HSE06 made self-consistent with it."], "values": {"band_gap_eV": 3.93, "gap_type": null, "least_direct_gap_eV": null, "band_gap_with_spin_orbit_eV": 3.66}, "structure": {"cell": {"a": 4.212, "b": 11.591, "c": 5.823, "beta": 91.01}, "sites": [["Pb", "1a", 0, 0, 0], ["Pb", "1b", -0.0028, 0.5, -0.0048], ["Pb", "2c", 0.9923, 0.2619, 0.4875], ["Zr", "1a", 0.5539, 0, 0.4537], ["Zr", "2c", 0.552, 0.2543, 0.9497], ["Ti", "1b", 0.532, 0.5, 0.451], ["O", "1a", 0.0767, 0, 0.4091], ["O", "1b", 0.1089, 0.5, 0.4264], ["O", "2c", 0.0753, 0.2604, 0.916], ["O", "2c", 0.6038, 0.1205, 0.1707], ["O", "2c", 0.6057, 0.3793, 0.6688], ["O", "2c", 0.6053, 0.1352, 0.6739], ["O", "2c", 0.6121, 0.3836, 0.1927]], "relaxed_in": "r²SCAN", "starting_structure": "a calculated one from the Materials Project"}, "ground_state": {"method": "r²SCAN", "program": "dft", "energy_above_hull_meV_per_atom": 31, "band_gap_eV": 3.27, "band_gap_with_spin_orbit_eV": 3.06, "magnetic_order": "none"}, "run_times": {"this_property": ["HSE06 single point with band energies, 2 runs (20 atoms): 26 s (16 k-points, bands at 2 k-points) and 54 s (20 k-points, bands at 10 k-points) on 16 vCPUs (AMD EPYC).", "HSE06+SOC single point with band energies (20 atoms, 16 k-points, bands at 2 k-points): 2.0 min on 32 vCPUs (AMD EPYC).", "Together these used 86 vCPU-minutes."]}}